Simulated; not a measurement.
{"formula": "Cd3BeS4", "space_group": "P-43m", "property": "Bader charges", "method": {"name": "r²SCAN, with Bader's analysis of the density", "program": "our DFT code", "known_error": "In our tests on over 100 crystals, our DFT code's and VASP's mean charges of an element differed by 0.01 e in the median, and by about 0.3 e at most, in perchlorates, where our DFT code's match a calculation with all the electrons."}, "notes": ["A Bader charge is not an oxidation state: in a salt it's usually smaller, and in an alloy it also counts how the atoms share the space.", "Our own script averages the atoms' charges, and gives any maximum of the density on a bond between two like atoms of a non-metal or metalloid to those atoms.", "The remaining notes are on the crystal's structure and ground state.", "The gap in r²SCAN is typically 20 to 30% too narrow, by our tests."], "values": {"mean_charges_e": {"Cd": 0.92, "Be": 1.68, "S": -1.11}, "mean_basin_volumes_Å3": {"Cd": 20.2, "Be": 2.2, "S": 28.6}}, "structure": {"cell": {"a": 5.616}, "sites": [["Cd", "3c", 0, 0.5, 0.5], ["Be", "1a", 0, 0, 0], ["S", "4e", 0.2216, 0.2216, 0.2216]], "relaxed_in": "r²SCAN", "starting_structure": "a calculated one from the Alexandria database"}, "ground_state": {"method": "r²SCAN", "program": "our DFT code", "energy_above_hull_meV_per_atom": 51, "magnetic_order": "none"}, "run_times": {"this_property": ["Our DFT code, r²SCAN single point with Bader charges (8 atoms, 256 k-points): 9 s on 4 vCPUs (AMD EPYC)."]}}